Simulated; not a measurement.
{"step": "Si2H6* + Br* → SiH3SiH2* + HBr*", "face": "Mo₃Si(110)", "about": "Part of a network of reactions for the thermal atomic layer deposition of Mo3Si on itself. The slab was cut from the crystal at rev-vdW-DF2's lattice (a = 4.891 Å), and is 6.7 Å thick, with its lowest 44% of atoms held and Si outermost. In rev-vdW-DF2 it had the lowest surface energy of 15 endings of 5 low-index faces that aren't polar, each in its smallest cell, at chemical potentials midway between those of the film's equilibria with its two neighbouring solids. In rev-vdW-DF2's tests of this slab with Cl, CO and an adatom, a finer k-mesh than the energies' moved an energy of adsorption by up to 0.008 eV (0.5%), a wider cell (where the site was the same) by 0.005 eV (0.3%), and more held layers by 0.05 eV (3.1%), where the percentages are of those energies' mean size.", "method": "Plane-wave PAW DFT in our DFT code. rev-vdW-DF2 made the structures and vibrations, from starts that learned potentials proposed, and r²SCAN+rVV10, optB88-vdW and RPBE are single points on those structures. optB88-vdW is close kin to rev-vdW-DF2, so their agreement shows little, and RPBE has no dispersion, so it binds large fragments too weakly. A star marks what is adsorbed. Each fragment is alone in its cell on a clean face, where a film that grows is crowded and rough. Energies are electronic, with no zero-point energy unless they say so. The slab is Mo48Si24, with its lowest 32 atoms held, in a cell of 1.35 nm² by 25 Å, with a dipole correction. Its k-mesh is 2×2 shifted for structures and 3×3 shifted for energies, which are extrapolated from a Gaussian smearing of 0.2 eV. Each energy had a search for lower electronic states. rev-vdW-DF2's also tested for a magnet, and the other methods have spin only where it found one. Wavenumbers are with the slab held still, so by the reduced mass the stretch of a bond to one of its atoms is too low, by up to about half where that atom is much the lighter. Reactants and products are each at their lowest found, and apart, from runs that aren't among those timed here. For a metal complex that any cycle doses, a whole silane, H2, O2, O3 and N2O, that is only among the forms in which it lands from the gas. Atoms count as bonded within 1.22 times the sum of their covalent radii plus 0.1 Å, and hollows of different stacking aren't told apart.", "search": "The learned potential PET-MAD began 18 scans and 40 guesses with the bonds half made, and refined the lowest, which it also tried at 24 other places. Another learned potential climbed from 32 copies of the lowest tops. DFT tried 3 of the lowest paths, and a lower one may exist. Moves between sites and conformers are taken to be faster than the step. One calculator jumped between all these structures, which is the likely cause of any warning on its trajectory's energy.", "known_errors": ["Against 15 barriers of small molecules on Ru, Rh, Ir and NiAl, derived from measurements (three are those of functionals that match molecular beams, one of them RPBE), the mean absolute error was 0.41 eV (46% of the mean size) in rev-vdW-DF2, 0.50 (55%) in r²SCAN+rVV10, 0.35 (39%) in optB88-vdW and 0.16 (18%) in RPBE. On average rev-vdW-DF2 put the 7 from the gas 0.56 eV (77%) too low, the 5 splittings on the surface 0.29 eV (31%) too low and the 3 recombinations 0.28 eV (22%) too high. In rev-vdW-DF2, 29 differences between them of over 0.2 eV (0.87 on average) were 58% off, and 86% had the right sign. So rev-vdW-DF2 missed our pass mark (0.2 eV and 25%, with differences under 50% off and 85% right in sign). RPBE met it. Trends between faces are barely tested. No measured case had a halogen, a precursor or a large ligand, or was on Mo or a silicide.", "A random 162 steps were searched again on PET-MAD alone, about three times as hard and from another seed. In rev-vdW-DF2 its top was over 0.1 eV lower (about 14% of a typical barrier) in 24, and that much higher in 11. Only 10 of the lower ones were converged saddles that lead to the products, and those were at most 0.5 eV lower.", "As a test of the program alone, VASP made r²SCAN+rVV10 single points on the same structures for 1099 steps of smaller fragments without spin. Its barriers differed from our DFT code's by a mean 0.004 eV (0.6% of their mean size), and by at most 0.03."], "outcome": "The top is a saddle that was converged on DFT's forces, with a negative curvature along its mode. DFT relaxations from its two sides gave the structures before and after it. Those could stop at 0.05 eV/Å, so either may be a shelf and no true minimum.", "top_above_the_reactants_eV": {"r²SCAN+rVV10": 1.0, "optB88-vdW": 0.98, "RPBE": 0.93}, "rates": {"about": "By transition-state theory, at kT/h over the highest in free energy of the top and the two sides, with no tunnelling, diffusion or count of equivalent paths. Where two fragments meet, a constant is per site, and is to be multiplied by both coverages. The adsorbate's atoms vibrate harmonically on a rigid slab, with imaginary modes and those under 50 cm⁻¹ raised to that, which understates the entropy of what is loosely bound.", "°C": [200, 300, 400], "forward": {"rev-vdW-DF2_zero_point_change_to_the_top_eV": -0.04, "rev-vdW-DF2_prefactor_over_the_top_at_300_°C_per_s": "6.0e+13", "log10_rate_constant_per_s": {"rev-vdW-DF2": [3.7, 5.6, 6.9], "r²SCAN+rVV10": [3.5, 5.3, 6.7], "optB88-vdW": [3.7, 5.5, 6.8], "RPBE": [4.2, 5.9, 7.2], "range": [0.7, 0.6, 0.5], "range_without_RPBE": [0.2, 0.3, 0.2]}}, "backward": {"rev-vdW-DF2_zero_point_change_to_the_top_eV": -0.01, "rev-vdW-DF2_prefactor_over_the_top_at_300_°C_per_s": "3.1e+13", "log10_rate_constant_per_s": {"rev-vdW-DF2": [9.2, 10.0, 10.6], "r²SCAN+rVV10": [8.7, 9.6, 10.2], "optB88-vdW": [10.1, 10.8, 11.2], "RPBE": [9.6, 10.3, 10.8], "range": [1.4, 1.2, 1.0], "range_without_RPBE": [1.4, 1.2, 1.0]}}}, "in_rev-vdW-DF2": {"apart": {"Si2H6*": "Si to 2 Mo and 2 Si; H to 1 Mo; Si to 1 Mo and 1 Si; H to 1 Si", "Br*": "Br to 1 Mo and 1 Si", "HBr*": "Br to 1 Mo", "SiH3SiH2*": "Si to 2 Mo and 1 Si; H to 1 Mo (×2); Si to 2 Mo and 2 Si"}, "along_the_path": {"before": {"parting_Si1–H4_Å": 1.64, "forming_H4–Br9_Å": 3.46, "bonded": "Si to 1 Mo and 1 Si; H to 1 Si; Si to 2 Mo and 2 Si; H to 1 Mo; Br to 1 Mo and 1 Si"}, "top": {"eV_against_the_top_on_the_structures_mesh": 0.0, "parting_Si1–H4_Å": 4.47, "forming_H4–Br9_Å": 1.44, "bonded": "Si to 1 Mo and 1 Si; Si to 2 Mo and 2 Si; H to 1 Mo; Br to 1 Mo"}, "after": {"eV_against_the_top_on_the_structures_mesh": -0.1, "parting_Si1–H4_Å": 5.24, "forming_H4–Br9_Å": 1.46, "bonded": "Si to 1 Mo and 1 Si; Si to 2 Mo and 2 Si; H to 1 Mo; Br to 1 Mo"}}, "at_the_top": {"bonds_to_the_slab_Å": {"Si1–Si(s)": [2.31], "Si1–Mo(s)": [2.61], "Si5–Mo(s)": [2.61, 2.69], "Si5–Si(s)": [2.74, 2.76], "H8–Mo(s)": [1.82], "Br9–Mo(s)": [3.15]}, "own_bonds_Å": {"Si1–H2": 1.5, "Si1–H3": 1.5, "Si1–Si5": 2.7, "Si5–H6": 1.51, "Si5–H7": 1.51, "Si5–H8": 1.7, "H4–Br9": 1.44}, "bader_charge_e": -0.25, "bader_charges_e": {"Si1": 1.24, "H2": -0.64, "H3": -0.64, "H4": 0.14, "Si5": 1.56, "H6": -0.64, "H7": -0.64, "H8": -0.53, "Br9": -0.11}, "work_function_eV": {"clean": 4.7, "with_it": 4.49}, "d_band_centre_of_the_bonded_atoms_when_clean_eV": -0.28, "largest_move_of_a_slab_atom_Å": 0.14, "wavenumbers_cm-1": "123i 26 45 54 79 147 166 202 260 277 316 464 480 499 523 571 657 726 892 908 1170 1510 2031 2049 2097 2121 2474", "structure_Å": "Si1 0.00 0.00 1.83; H2 -1.10 -0.81 2.46; H3 0.94 0.46 2.91; H4 4.17 -1.21 2.91; Si5 -0.87 2.55 1.70; H6 -2.01 2.29 2.65; H7 0.28 2.97 2.58; H8 -1.41 4.13 1.36; Br9 3.30 -2.30 2.56; Mo(s) -0.50 1.13 -0.46; Si(s) 1.12 -0.97 0.05; Mo(s) -1.30 4.09 -0.46; Si(s) -2.92 1.92 -0.04; Si(s) 1.14 3.24 -0.04; Mo(s) 3.55 -1.74 -0.53"}}, "run_times": ["a search for a fragment's poses with the learned potential PET-MAD (80 atoms): 496 s on 16 vCPUs (AMD EPYC).", "a search for a step's saddles with the learned potential PET-MAD (81 atoms): 1,634 s on 16 vCPUs (AMD EPYC).", "rev-vdW-DF2 search for a saddle and its ends in our DFT code, with the learned potential PET-MAD choosing the steps (81 atoms): 6,875 s on 16 vCPUs (AMD EPYC).", "rev-vdW-DF2 relaxation of a slab in our DFT code (72 atoms): 31 s on 16 vCPUs (AMD EPYC).", "rev-vdW-DF2 single point on a slab in our DFT code, with a search for lower electronic states, 3 runs (72 to 81 atoms): 15 to 322 s each on 16 vCPUs (AMD EPYC).", "r²SCAN+rVV10 single point on a slab in our DFT code, with a search for lower electronic states, 2 runs (72 to 81 atoms): 108 to 199 s each on 16 vCPUs (AMD EPYC).", "optB88-vdW single point on a slab in our DFT code, with a search for lower electronic states, 2 runs (72 to 81 atoms): 43 to 77 s each on 16 vCPUs (AMD EPYC).", "RPBE single point on a slab in our DFT code, with a search for lower electronic states, 2 runs (72 to 81 atoms): 35 to 65 s each on 16 vCPUs (AMD EPYC).", "searches for saddles and their ends with a learned potential, and not DFT (81 atoms): 14 s on one shared H100.", "rev-vdW-DF2 force constants of an adsorbate by finite differences in our DFT code, 2 runs (81 atoms): 517 to 610 s each on 16 vCPUs (AMD EPYC)."]}